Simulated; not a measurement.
{"formula": "K2CdF4", "space_group": "Pbam", "property": "band gap", "method": {"name": "HSE06, without phonons or spin–orbit coupling, but for the values that name the coupling", "program": "dft"}, "notes": ["Coordinates of k are in the reciprocal axes of the conventional cell."], "structure": {"cell": {"a": 6.393, "b": 10.528, "c": 3.578}, "sites": [["K", "4g", 0.0674, 0.3196, 0], ["Cd", "2b", 0, 0, 0.5], ["F", "4g", 0.2125, 0.0484, 0], ["F", "4h", 0.1367, 0.8108, 0.5]], "relaxed_in": "r²SCAN", "starting_structure": "a guess, made by putting other elements into another crystal's structure, and relaxing or resizing it with learned potentials"}, "values": {"band_gap_eV": 6.21, "gap_type": "indirect", "valence_top_at": "zone-boundary point k = (0, 0, 0.5)", "conduction_bottom_at": "Γ", "least_direct_gap_eV": 6.37, "least_direct_gap_at": "Γ", "band_gap_with_spin_orbit_eV": 6.21}, "ground_state": {"method": "r²SCAN", "program": "dft", "energy_above_hull_meV_per_atom": 0, "band_gap_eV": 4.86, "magnetic_order": "none"}, "notes_on_the_results": {"notes": ["Spin–orbit coupling doesn't change the gap in r²SCAN on this structure, and so is taken not to change HSE06's."], "on_the_method": {"known_error": "In our tests on 19 halides to which it gave over 6 eV, HSE06 was 2 eV narrower than the measured gap on average."}}, "run_times": {"this_property": ["HSE06 single point with band energies (14 atoms, 30 k-points, bands at 6 k-points): 18 s on 16 vCPUs (AMD EPYC).", "r²SCAN+SOC single point with band energies (14 atoms, 48 k-points, with a search for the band edges over many further k-points): 11 s on 16 vCPUs (Intel Xeon).", "Together these used 7.7 vCPU-minutes.", "Of these, the runs added for a study of the band edges with spin–orbit coupling (methods run: r²SCAN+SOC) used 2.9 vCPU-minutes.", "A calculation may also rest on runs that weren't added for it."]}}